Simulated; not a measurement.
{"formula": "Hf2CuZn16", "space_group": "R3m", "property": "Bader charges", "method": {"name": "r²SCAN, with Bader's analysis of the density", "program": "our DFT code", "known_error": "In our tests on over 100 crystals, our DFT code's and VASP's mean charges of an element differed by 0.01 e in the median, and by about 0.3 e at most, in perchlorates, where our DFT code's match a calculation with all the electrons."}, "notes": ["Sites are numbered by element in the order of the structure's list, and are given only where an element's atoms differ by 0.05 e or more.", "A Bader charge is not an oxidation state: in a salt it's usually smaller, and in an alloy it also counts how the atoms share the space.", "Our own script averages the atoms' charges, and gives any maximum of the density on a bond between two like atoms of a non-metal or metalloid to those atoms.", "Electrons between the atoms, as in an electride, count as an atom's unless the density has a maximum there.", "The values leave out spin–orbit coupling."], "structure": {"cell": {"a": 8.634, "c": 12.735}, "sites": [["Hf", "3a", 0, 0, 0], ["Hf", "3a", 0, 0, 0.3352], ["Cu", "3a", 0, 0, 0.5655], ["Zn", "3a", 0, 0, 0.7668], ["Zn", "9b", 0.1623, 0.8377, 0.15], ["Zn", "9b", 0.1639, 0.8361, 0.4995], ["Zn", "9b", 0.1728, 0.8272, 0.8498], ["Zn", "18c", 0.0341, 0.3674, 0.3326]], "relaxed_in": "r²SCAN", "starting_structure": "a calculated one from the Alexandria database"}, "values": {"mean_charges_e": {"Hf": 1.49, "Cu": -0.3, "Zn": -0.17}, "charges_of_unlike_sites_e": {"Zn1": -0.12, "Zn2": -0.18, "Zn3": -0.11, "Zn4": -0.2, "Zn5": -0.18}, "mean_basin_volumes_Å3": {"Hf": 16.6, "Cu": 14.2, "Zn": 14.2}}, "ground_state": {"method": "r²SCAN", "program": "our DFT code", "energy_above_hull_meV_per_atom": 23, "magnetic_order": "none"}, "run_times": {"this_property": ["Our DFT code, r²SCAN single point with Bader charges (19 atoms, 400 k-points): 32 s on 16 vCPUs (AMD EPYC)."]}}